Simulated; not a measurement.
{"formula": "WO3", "space_group": "P2_1/c", "property": "point defect", "of": {"defect": "interstitial Cu"}, "method": {"name": "r²SCAN supercell at one k-point, searched from several starting structures in PBEsol, relaxed in VASP, given its energies by single points in our DFT code, corrected for its size, and set against HSE06's band edges, with VASP's changes of energy in a larger supercell of 128 atoms", "program": "VASP 6.6.1 for the supercells' structures, with our DFT code for their energies, our DFT code for the band edges and the permittivity, and pydefect 0.10.1 for the correction", "known_error": "This sort of defect wasn't checked systematically, but donors' levels deeper than 0.1 eV were 0.4 eV from measured ones on average, and anion vacancies' 0.6 eV; formation energies were 0.5 eV off for Schottky and Frenkel pairs, nearly all in halides, and a like calculation of neutral oxygen vacancies was 0.8 eV off; those tests had no larger supercell. All those tests but the oxygen vacancies' had VASP's energies for the supercells, and not our DFT code's. The cells weren't relaxed again in our DFT code, which would usually change the energies only slightly. A capture's relaxation and emission peak are more sensitive to that."}, "notes": ["Charges from +3 to −1 were calculated, in a supercell of 64 atoms whose images lie 10.5 Å apart. There, at one mean-value k-point, away from Γ, VASP relaxed 36 defect structures with PBEsol, and then, with r²SCAN, the best at each charge that the defect held. A relaxation stops, often at its first step in the second functional, once it is predicted to gain under 4 meV more in the first or 8 meV in the second, and that gain is counted. One that runs out of steps may have up to 50 meV left. The size correction (after Kumagai and Oba) uses a static permittivity of 11 to over 200 by axis.", "The remaining notes are on the crystal's structure and ground state.", "The gap in r²SCAN is typically 20 to 30% too narrow, by our tests."], "structure": {"cell": {"a": 7.341, "b": 7.554, "c": 10.603, "beta": 133.12}, "sites": [["W", "4e", 0.0331, 0.0301, 0.2807], ["W", "4e", 0.4688, 0.5255, 0.7168], ["O", "4e", 0.0229, 0.2406, 0.7353], ["O", "4e", 0.2134, 0.0106, 0.9951], ["O", "4e", 0.2238, 0.0355, 0.5055], ["O", "4e", 0.2787, 0.5339, 0.2787], ["O", "4e", 0.2801, 0.5336, 0.7807], ["O", "4e", 0.5026, 0.7405, 0.2206]], "relaxed_in": "r²SCAN", "starting_structure": "a measured one from the Crystallography Open Database"}, "values": {"host_band_gap_eV": 2.9, "stable_charges": [3, 2, 1, 0], "further_charges_may_be_stable": true, "transition_levels": [{"charges": "+3/+2", "above_valence_band_eV": 0.88, "below_conduction_band_eV": 2.02}, {"charges": "+2/+1", "above_valence_band_eV": 2.44, "below_conduction_band_eV": 0.46}, {"charges": "+1/0", "above_valence_band_eV": null, "below_conduction_band_eV": null}], "formation_energy_with_fermi_level_at_valence_band_top_eV": {"+3": -5.26, "+2": -4.38, "+1": -1.94, "0": null}, "formation_energy_with_fermi_level_in_mid_gap_eV": -1.47, "growth_for_these_energies": {"favours_the_defect": "most", "chemical_potentials_from_elements_at_0_K_eV": {"Cu": 0.0}, "in_equilibrium_with": ["elemental Cu"]}, "unpaired_electrons": {"+3": 0, "+2": 1, "+1": 0}, "capture_of_a_carrier": {"charge_before": 3, "captures": "electron", "zero_phonon_line_eV": 2.02, "relaxation_energy_eV": 1.17, "mean_phonon_energy_meV": null, "huang_rhys_factor": null, "classical_barrier_to_nonradiative_capture_eV": null, "emission_peak_if_radiative_eV": 0.85, "emission_width_at_300_K_eV": 0.66}}, "ground_state": {"method": "r²SCAN", "program": "our DFT code", "energy_above_hull_meV_per_atom": 0, "magnetic_order": "none"}, "notes_on_the_results": {"notes": ["Aligned by the mean electrostatic potential, HSE06's valence-band top lies 0.67 eV below r²SCAN's, and its conduction-band bottom 0.30 eV above r²SCAN's, whose gap is 1.93 eV with the supercell's settings. These values leave out spin–orbit coupling, which narrows the ground state's gap by 0.08 eV. Unless it is said below, a deep level stays put while those edges move, so its depth changes by that edge's shift.", "The formation energies and levels are from single points in our DFT code with r²SCAN, at the same k-point, on the structures that VASP relaxed: the perfect cell's and the defect's at charges of +3, +2 and +1. The elements' energies are our DFT code's too, as the chemical potentials are. The structures, the spins, the orbitals that decide which states count, the band masses, the changes in the larger supercell and the relaxation that follows a capture are VASP's. So are r²SCAN's own gap and band edges above.", "With r²SCAN, VASP also relaxed the states that are stable or nearly so in a larger supercell, of 128 atoms whose images lie 13.0 Å apart, and corrected them likewise. That changed their energies by −0.14 eV at +3, +0.03 eV at +2 and +0.05 eV at +1. The results include those changes, while the structures, the relaxation that follows a capture and any other state's energy are the first cell's. A still larger cell might move (+3/+2) by up to as much again, either way.", "At a charge of +1, it has 4 O at 2.04 to 2.31 Å. At a charge of +2, with one unpaired electron and 66% of the atoms' spin on one Cu, it has 4 O at 1.98 to 2.06 Å. At a charge of +3, it has 4 O at 1.85 to 1.92 Å.", "At a charge of +3 the defect can capture an electron from the conduction-band bottom, which frees 2.02 eV. The atoms then move, and give 1.17 eV to phonons, so the emission peaks at 0.85 eV. Of that relaxation, 0.22 eV is the correction for the cell's size, mostly for the ions' polarisation beyond it. The motion and its forces are only those within the cell. By the forces that set off that motion, the phonons' mean energy is 50 meV, and so the Huang–Rhys factor is 24. That makes the band 0.57 eV wide at half its height in the cold, and 0.66 eV at 300 K. The two states' parabolas cross 0.15 eV up, which is the classical barrier to capture without light. Any error in HSE06's gap passes into these energies. The atoms' path between the two charges isn't known, so the phonons' energy, the Huang–Rhys factor and the barrier can't be trusted. In our tests in GaN, this method's emission peaks were 0.15 to 0.9 eV too low.", "Where Cu has a partly filled d or f shell, its levels are less sure, since r²SCAN misplaces such a shell. No search was made for a distortion that traps its electron on the host's atoms, and one so light is taken to stay free.", "With the Fermi level near enough to the valence-band top its energy is below zero, so it would form until it had pushed the Fermi level back.", "No charge more positive than +3 was calculated, though it may reach one, so a level may be missing, and the formation energy too high. Each charge's spin was chosen in PBEsol, at a k-point that splits degenerate levels, so a higher one may be the true one. Only its likeliest places were calculated, so a lower one may have been missed. Only the nearest neighbours are listed, so longer bonds may be left out. In such a compound of W, HSE06's gap may be too wide as well as too narrow, and the levels' depths err with it. The edges' error also passes into the formation energies of charged states, and of those with a shallow or localised carrier.", "At some charges this defect may be lower with a carrier that traps itself beside it, since such a trap wasn't sought at every charge. So the values that this is likeliest to change aren't given, and the others are for the structures that were found."]}, "run_times": {"this_property": ["Our DFT code, HSE06 single point with band energies (32 atoms, 3×3×3 k-mesh, bands at 6 k-points): 4.5 min on 16 vCPUs (AMD EPYC).", "Our DFT code, r²SCAN single point with band energies (32 atoms, 54 k-points, bands at 4 k-points): 7 s on 16 vCPUs (AMD EPYC).", "Our DFT code, r²SCAN DFPT Γ-point phonons, permittivity and Born charges with their ground state (32 atoms, 36 k-points, 36-point k-mesh for the density and further k-points of its own for the field's response): 10 s on one H100 GPU.", "Our DFT code, r²SCAN DFPT Γ-point phonons with their ground state (32 atoms, 128 k-points): 2.9 min on 16 vCPUs (AMD EPYC).", "pydefect, finite-size charge corrections, 42 runs: 2 to 4 s each on 4 vCPUs (AMD EPYC), summing to 1.8 min.", "Our DFT code, r²SCAN single point, 4 runs (1 k-point): from 17 s (65 atoms, charged cell) to 1.8 min (65 atoms, spin-polarised, charged cell) on 4 vCPUs (Intel Xeon), summing to 4.1 min.", "Its runs, timed or not, include those on the perfect crystal, and any on an element, but not those behind its hull of competing phases."]}}